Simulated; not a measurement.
{"formula": "Ca3InSb2N", "space_group": "Immm", "property": "relaxed structure and formation energy", "method": {"name": "r²SCAN+rVV10", "program": "dft", "known_error": "On compounds with a large volume per atom in our tests, it missed measured formation enthalpies by 0.06 eV per atom and volumes by 1.7% on average. Its competing phases and elements may have used one too. Put on one zero, their energies agreed within 0.13 meV per atom in nine of ten, but about one magnetic run in fifty ended in another state."}, "notes": ["A learned potential took the relaxation's first steps, and DFT finished it. No distortion of lower symmetry was looked for, except any that an order of spins or orbitals brings, so the crystal may be unstable against one.", "The values with spin–orbit coupling rest on a further run, with no atom moved. All the others leave it out.", "The hull is built from a list of measured and predicted phases of these elements, in the same method. Most of those were relaxed by a learned potential and then loosely by DFT, which in a few left the potential's cell as it was.", "The states at the Fermi level are averaged over about 0.1 eV.", "A label such as Ca1 counts that element's sites, in the structure's order.", "The formation energy is relative to fcc Ca, fcc In, rhombohedral Sb and N₂ molecules.", "Our list of phases has no other structure of this formula, so none was compared."], "caution": "Some of these results are doubtful; see the notes after them.", "values": {"formation_energy_eV_per_atom": -0.986, "energy_above_hull_meV_per_atom": 36, "cohesive_energy_eV_per_atom": 3.8, "band_gap_eV": 0.0, "states_at_fermi_level_per_eV_per_atom": 0.07, "unenhanced_sommerfeld_coefficient_mJ_per_K2_per_mol_of_atoms": 0.17, "density_g_per_cm3": 4.77, "volume_Å3_per_atom": 24.49, "magnetic_order": "none", "formation_energy_with_spin_orbit_eV_per_atom": -0.987, "band_gap_with_spin_orbit_eV": 0.0, "states_at_fermi_level_with_spin_orbit_per_eV_per_atom": 0.07, "dimensions_of_bonding": 3, "is_polar": false, "nearest_neighbours_Å": {"In–N": 2.3, "Ca–N": 2.35, "Ca–Sb": 3.2}, "neighbours": {"Ca1": "2 N at 2.35 Å (180° apart), 4 Sb at 3.20 Å and 4 In at 3.29 Å", "Ca2": "1 N at 2.48 Å, 5 Sb (1 at 3.22 and 4 at 3.30 Å) and 2 In at 3.38 Å", "In": "2 N at 2.30 Å (180° apart), 4 Sb at 3.24 Å and 8 Ca (4 at 3.29 and 4 at 3.38 Å)", "Sb": "7 Ca (2 at 3.20, 1 at 3.22 and 4 at 3.30 Å) and 2 In at 3.24 Å", "N": "2 In at 2.30 Å and 4 Ca (2 at 2.35 and 2 at 2.48 Å) [NIn₂Ca₄ octahedron]"}, "shortest_distances_of_other_pairs_Å": {"Ca–Ca": 3.42}, "lowest_mixture_of_other_formulas": [{"formula": "Ca5In2Sb6", "space_group": "Pbam", "share_of_atoms": 0.464, "formation_energy_eV_per_atom": -0.935, "structure_is_from": "the Materials Project"}, {"formula": "Ca3SbN", "space_group": "Pm-3m", "share_of_atoms": 0.357, "formation_energy_eV_per_atom": -1.332, "structure_is_from": "the Materials Project"}, {"formula": "CaIn2N2", "space_group": "R-3m", "share_of_atoms": 0.179, "formation_energy_eV_per_atom": -0.627, "structure_is_from": "our own calculations"}], "energy_above_that_mixture_meV_per_atom": 36}, "structure": {"cell": {"a": 4.593, "b": 4.708, "c": 15.854}, "sites": [["Ca", "2a", 0, 0, 0], ["Ca", "4j", 0.5, 0, 0.3433], ["In", "2c", 0.5, 0.5, 0], ["Sb", "4j", 0.5, 0, 0.1402], ["N", "2d", 0.5, 0, 0.5]], "relaxed_in": "r²SCAN+rVV10", "before_relaxation": {"source": "a calculated one from the Alexandria database", "space_group": "Immm", "cell": {"a": 4.654, "b": 4.762, "c": 16.02}, "sites": [["Ca", "2a", 0, 0, 0], ["Ca", "4j", 0.5, 0, 0.3442], ["In", "2c", 0.5, 0.5, 0], ["Sb", "4j", 0.5, 0, 0.1411], ["N", "2d", 0.5, 0, 0.5]]}}, "notes_on_the_results": {"notes": ["No moments survive from a start with parallel spins.", "It has no gap, as the valence and conduction bands overlap, by at least 0.41 eV.", "With spin–orbit coupling it has no gap, as the valence and conduction bands overlap by at least 0.44 eV. Without it there is none, as they overlap by at least 0.41 eV. The two overlaps come from different k-points, so a change in them needn't all be the coupling's.", "Its bands, in r²SCAN+rVV10, touch or overlap only slightly, and that functional can close a real gap."]}, "run_times": {"relaxation_and_ground_state": ["The learned potential PET-MAD, first guess at the structure, which DFT may not use (7 atoms): 15 s on 4 vCPUs (AMD EPYC).", "r²SCAN+rVV10 single point, 4 runs (7 atoms): from 9 s (240 k-points, light settings) to 17 s (512 k-points) on 4 vCPUs (AMD EPYC), summing to 53 s.", "r²SCAN+rVV10 relaxation (7 atoms, 240 k-points, 5 steps): 9 s on 16 vCPUs (AMD EPYC).", "r²SCAN+rVV10 single point with band energies, 2 runs (7 atoms, 288 k-points): 10 s (bands at 215 k-points) and 15 s (bands at 714 k-points) on 16 vCPUs (AMD EPYC).", "r²SCAN+rVV10 single point with band energies, 2 runs (7 atoms, 288 k-points): 10 s (bands at 18 k-points) and 13 s (bands at 11 k-points) on 4 vCPUs (AMD EPYC).", "r²SCAN+rVV10 single point with density of states (7 atoms, 144 k-points, 1,152-point k-mesh for the density of states): 12 s on 16 vCPUs (AMD EPYC).", "r²SCAN+rVV10+SOC single point with density of states (7 atoms, 144 k-points, 1,152-point k-mesh for the density of states): 26 s on 16 vCPUs (AMD EPYC).", "r²SCAN+rVV10+SOC single point with band energies (7 atoms, 144 k-points, bands at 13 k-points): 12 s on 16 vCPUs (AMD EPYC).", "Together these used 28 vCPU-minutes."]}}